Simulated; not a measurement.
{"series": "insertion in a surface bond, as the reaction changes (crystal: 4H-SiC; face: (000-1); cover of the other sites: H; other atom's group: H; at a surface C atom)", "what_changes": "the reaction", "about": "These values are gathered from the members' own records, and the series may have further members that aren't given here. A pair of members is compared in the methods that have both. The methods disagree on it if two put it in opposite orders, each by more than any stated margin, and it's otherwise too close to tell if one is within that margin. Signs are counted likewise. A percentage is null where the mean size is within the margin. Agreement between methods doesn't show that they're right.", "quantities": [{"quantity": "the barrier from the lowest earlier minimum on the surface to the saddle, in eV", "methods_and_checks": ["Plane-wave PAW DFT on slabs in the DFT code, with no zero-point terms. A learned potential proposed the structures, r²SCAN+rVV10 converged them, and any other method is a single point on those. This sort of step hasn't been checked against measurements. Where 17 of our saddles' energies from the gas were set against experiments, mostly for small molecules on silicon and metals, r²SCAN+rVV10 was off by 0.38 eV on average (70% of their mean size), and too low in 16. On the same structures the error was 0.30 eV (55%) in rev-vdW-DF2, 0.28 eV (51%) in RPBE. RPBE has no dispersion term, so can put a state that dispersion binds, as it does a large adsorbed molecule, far too high. The methods' agreement is therefore also counted without it. A value “on a cluster” is a hybrid's on the slab, corrected to the named method on a cluster that is cut from it, and so isn't independent of that hybrid's."], "members": [{"member": "SiCl₂(g) + CH₃* → CH₂(SiHCl₂)*", "r²SCAN+rVV10": 1.76, "CCSD(T) on a cluster": 1.97, "HSE06-D3(BJ)": 1.91, "rev-vdW-DF2": 1.83, "RPBE": 1.98, "ωB97M-V": 2.2}, {"member": "SiH₂(g) + CH₃* → CH₂(SiH₃)*", "note": "Its own record lists a doubt.", "r²SCAN+rVV10": 0.75, "CCSD(T) on a cluster": 0.93, "HSE06-D3(BJ)": 0.88, "rev-vdW-DF2": 0.75, "RPBE": 0.84, "ωB97M-V": 1.09}], "agreement": {"margin": 0.03, "all methods but CCSD(T) on a cluster and RPBE": {"on_each_member's_sign": {"agree": 2, "disagree": 0}, "on_each_pair's_order": {"agree": 1, "disagree": 0}}, "all methods": {"on_each_member's_sign": {"agree": 2, "disagree": 0}, "on_each_pair's_order": {"agree": 1, "disagree": 0}}, "HSE06-D3(BJ) against r²SCAN+rVV10": {"on_each_member's_sign": {"agree": 2, "disagree": 0}, "on_each_pair's_order": {"agree": 1, "disagree": 0}, "mean_difference": 0.14, "mean_absolute_difference_as_percent_of_the_mean_size": 11.2, "mean_absolute_difference_in_changes_between_members_as_percent_of_their_mean_size": 2.0}, "rev-vdW-DF2 against r²SCAN+rVV10": {"on_each_member's_sign": {"agree": 2, "disagree": 0}, "on_each_pair's_order": {"agree": 1, "disagree": 0}, "mean_difference": 0.035, "mean_absolute_difference_as_percent_of_the_mean_size": 2.8, "mean_absolute_difference_in_changes_between_members_as_percent_of_their_mean_size": 6.9}, "ωB97M-V against r²SCAN+rVV10": {"on_each_member's_sign": {"agree": 2, "disagree": 0}, "on_each_pair's_order": {"agree": 1, "disagree": 0}, "mean_difference": 0.39, "mean_absolute_difference_as_percent_of_the_mean_size": 31.1, "mean_absolute_difference_in_changes_between_members_as_percent_of_their_mean_size": 9.9}, "CCSD(T) on a cluster against r²SCAN+rVV10": {"on_each_member's_sign": {"agree": 2, "disagree": 0}, "on_each_pair's_order": {"agree": 1, "disagree": 0}, "mean_difference": 0.195, "mean_absolute_difference_as_percent_of_the_mean_size": 15.5, "mean_absolute_difference_in_changes_between_members_as_percent_of_their_mean_size": 3.0}, "RPBE against r²SCAN+rVV10": {"on_each_member's_sign": {"agree": 2, "disagree": 0}, "on_each_pair's_order": {"agree": 1, "disagree": 0}, "mean_difference": 0.155, "mean_absolute_difference_as_percent_of_the_mean_size": 12.4, "mean_absolute_difference_in_changes_between_members_as_percent_of_their_mean_size": 12.9}}}, {"quantity": "the largest rise on the whole way from the reactants to the products, any desorption included, in eV", "methods_and_checks": ["Plane-wave PAW DFT on slabs in the DFT code, with no zero-point terms. A learned potential proposed the structures, r²SCAN+rVV10 converged them, and any other method is a single point on those. This sort of step hasn't been checked against measurements. Where 17 of our saddles' energies from the gas were set against experiments, mostly for small molecules on silicon and metals, r²SCAN+rVV10 was off by 0.38 eV on average (70% of their mean size), and too low in 16. On the same structures the error was 0.30 eV (55%) in rev-vdW-DF2, 0.28 eV (51%) in RPBE. RPBE has no dispersion term, so can put a state that dispersion binds, as it does a large adsorbed molecule, far too high. The methods' agreement is therefore also counted without it. A value “on a cluster” is a hybrid's on the slab, corrected to the named method on a cluster that is cut from it, and so isn't independent of that hybrid's."], "members": [{"member": "SiCl₂(g) + CH₃* → CH₂(SiHCl₂)*", "r²SCAN+rVV10": 1.76, "CCSD(T) on a cluster": 1.97, "HSE06-D3(BJ)": 1.91, "rev-vdW-DF2": 1.83, "RPBE": 2.11, "ωB97M-V": 2.2}, {"member": "SiH₂(g) + CH₃* → CH₂(SiH₃)*", "note": "Its own record lists a doubt.", "r²SCAN+rVV10": 0.75, "CCSD(T) on a cluster": 0.93, "HSE06-D3(BJ)": 0.88, "rev-vdW-DF2": 0.75, "RPBE": 0.84, "ωB97M-V": 1.09}], "agreement": {"margin": 0.03, "all methods but CCSD(T) on a cluster and RPBE": {"on_each_member's_sign": {"agree": 2, "disagree": 0}, "on_each_pair's_order": {"agree": 1, "disagree": 0}}, "all methods": {"on_each_member's_sign": {"agree": 2, "disagree": 0}, "on_each_pair's_order": {"agree": 1, "disagree": 0}}, "HSE06-D3(BJ) against r²SCAN+rVV10": {"on_each_member's_sign": {"agree": 2, "disagree": 0}, "on_each_pair's_order": {"agree": 1, "disagree": 0}, "mean_difference": 0.14, "mean_absolute_difference_as_percent_of_the_mean_size": 11.2, "mean_absolute_difference_in_changes_between_members_as_percent_of_their_mean_size": 2.0}, "rev-vdW-DF2 against r²SCAN+rVV10": {"on_each_member's_sign": {"agree": 2, "disagree": 0}, "on_each_pair's_order": {"agree": 1, "disagree": 0}, "mean_difference": 0.035, "mean_absolute_difference_as_percent_of_the_mean_size": 2.8, "mean_absolute_difference_in_changes_between_members_as_percent_of_their_mean_size": 6.9}, "ωB97M-V against r²SCAN+rVV10": {"on_each_member's_sign": {"agree": 2, "disagree": 0}, "on_each_pair's_order": {"agree": 1, "disagree": 0}, "mean_difference": 0.39, "mean_absolute_difference_as_percent_of_the_mean_size": 31.1, "mean_absolute_difference_in_changes_between_members_as_percent_of_their_mean_size": 9.9}, "CCSD(T) on a cluster against r²SCAN+rVV10": {"on_each_member's_sign": {"agree": 2, "disagree": 0}, "on_each_pair's_order": {"agree": 1, "disagree": 0}, "mean_difference": 0.195, "mean_absolute_difference_as_percent_of_the_mean_size": 15.5, "mean_absolute_difference_in_changes_between_members_as_percent_of_their_mean_size": 3.0}, "RPBE against r²SCAN+rVV10": {"on_each_member's_sign": {"agree": 2, "disagree": 0}, "on_each_pair's_order": {"agree": 1, "disagree": 0}, "mean_difference": 0.22, "mean_absolute_difference_as_percent_of_the_mean_size": 17.5, "mean_absolute_difference_in_changes_between_members_as_percent_of_their_mean_size": 25.7}}}, {"quantity": "the saddle's energy from the gas, in eV", "methods_and_checks": ["Plane-wave PAW DFT on slabs in the DFT code, with no zero-point terms. A learned potential proposed the structures, r²SCAN+rVV10 converged them, and any other method is a single point on those. This sort of step hasn't been checked against measurements. Where 17 of our saddles' energies from the gas were set against experiments, mostly for small molecules on silicon and metals, r²SCAN+rVV10 was off by 0.38 eV on average (70% of their mean size), and too low in 16. On the same structures the error was 0.30 eV (55%) in rev-vdW-DF2, 0.28 eV (51%) in RPBE. RPBE has no dispersion term, so can put a state that dispersion binds, as it does a large adsorbed molecule, far too high. The methods' agreement is therefore also counted without it. A value “on a cluster” is a hybrid's on the slab, corrected to the named method on a cluster that is cut from it, and so isn't independent of that hybrid's."], "members": [{"member": "SiCl₂(g) + CH₃* → CH₂(SiHCl₂)*", "r²SCAN+rVV10": 1.4, "CCSD(T) on a cluster": 1.69, "HSE06-D3(BJ)": 1.45, "rev-vdW-DF2": 1.51, "RPBE": 2.11, "ωB97M-V": 1.9}, {"member": "SiH₂(g) + CH₃* → CH₂(SiH₃)*", "note": "Its own record lists a doubt.", "r²SCAN+rVV10": 0.21, "CCSD(T) on a cluster": 0.59, "HSE06-D3(BJ)": 0.28, "rev-vdW-DF2": 0.26, "RPBE": 0.69, "ωB97M-V": 0.71}], "agreement": {"margin": 0.03, "all methods but CCSD(T) on a cluster and RPBE": {"on_each_member's_sign": {"agree": 2, "disagree": 0}, "on_each_pair's_order": {"agree": 1, "disagree": 0}}, "all methods": {"on_each_member's_sign": {"agree": 2, "disagree": 0}, "on_each_pair's_order": {"agree": 1, "disagree": 0}}, "HSE06-D3(BJ) against r²SCAN+rVV10": {"on_each_member's_sign": {"agree": 2, "disagree": 0}, "on_each_pair's_order": {"agree": 1, "disagree": 0}, "mean_difference": 0.06, "mean_absolute_difference_as_percent_of_the_mean_size": 7.5, "mean_absolute_difference_in_changes_between_members_as_percent_of_their_mean_size": 1.7}, "rev-vdW-DF2 against r²SCAN+rVV10": {"on_each_member's_sign": {"agree": 2, "disagree": 0}, "on_each_pair's_order": {"agree": 1, "disagree": 0}, "mean_difference": 0.08, "mean_absolute_difference_as_percent_of_the_mean_size": 9.9, "mean_absolute_difference_in_changes_between_members_as_percent_of_their_mean_size": 5.0}, "ωB97M-V against r²SCAN+rVV10": {"on_each_member's_sign": {"agree": 2, "disagree": 0}, "on_each_pair's_order": {"agree": 1, "disagree": 0}, "mean_difference": 0.5, "mean_absolute_difference_as_percent_of_the_mean_size": 62.1, "mean_absolute_difference_in_changes_between_members_as_percent_of_their_mean_size": 0.0}, "CCSD(T) on a cluster against r²SCAN+rVV10": {"on_each_member's_sign": {"agree": 2, "disagree": 0}, "on_each_pair's_order": {"agree": 1, "disagree": 0}, "mean_difference": 0.335, "mean_absolute_difference_as_percent_of_the_mean_size": 41.6, "mean_absolute_difference_in_changes_between_members_as_percent_of_their_mean_size": 7.6}, "RPBE against r²SCAN+rVV10": {"on_each_member's_sign": {"agree": 2, "disagree": 0}, "on_each_pair's_order": {"agree": 1, "disagree": 0}, "mean_difference": 0.595, "mean_absolute_difference_as_percent_of_the_mean_size": 73.9, "mean_absolute_difference_in_changes_between_members_as_percent_of_their_mean_size": 19.3}}}, {"quantity": "the adsorption energy, in eV", "methods_and_checks": ["Plane-wave PAW DFT on slabs in the DFT code, with no zero-point terms. A learned potential proposed the structures, r²SCAN+rVV10 converged them, and any other method is a single point on those. This sort of step hasn't been checked against measurements. Where 17 of our saddles' energies from the gas were set against experiments, mostly for small molecules on silicon and metals, r²SCAN+rVV10 was off by 0.38 eV on average (70% of their mean size), and too low in 16. On the same structures the error was 0.30 eV (55%) in rev-vdW-DF2, 0.28 eV (51%) in RPBE. RPBE has no dispersion term, so can put a state that dispersion binds, as it does a large adsorbed molecule, far too high. The methods' agreement is therefore also counted without it. A value “on a cluster” is a hybrid's on the slab, corrected to the named method on a cluster that is cut from it, and so isn't independent of that hybrid's."], "members": [{"member": "SiCl₂(g) + CH₃* → CH₂(SiHCl₂)*", "r²SCAN+rVV10": -0.36, "CCSD(T) on a cluster": -0.28, "HSE06-D3(BJ)": -0.47, "rev-vdW-DF2": -0.32, "RPBE": 0.12, "ωB97M-V": -0.31}, {"member": "SiH₂(g) + CH₃* → CH₂(SiH₃)*", "note": "Its own record lists a doubt.", "r²SCAN+rVV10": -0.54, "CCSD(T) on a cluster": -0.34, "HSE06-D3(BJ)": -0.6, "rev-vdW-DF2": -0.49, "RPBE": -0.16, "ωB97M-V": -0.38}], "agreement": {"margin": 0.03, "all methods but CCSD(T) on a cluster and RPBE": {"on_each_member's_sign": {"agree": 2, "disagree": 0}, "on_each_pair's_order": {"agree": 1, "disagree": 0}}, "all methods": {"on_each_member's_sign": {"agree": 1, "disagree": 1}, "on_each_pair's_order": {"agree": 1, "disagree": 0}}, "HSE06-D3(BJ) against r²SCAN+rVV10": {"on_each_member's_sign": {"agree": 2, "disagree": 0}, "on_each_pair's_order": {"agree": 1, "disagree": 0}, "mean_difference": -0.085, "mean_absolute_difference_as_percent_of_the_mean_size": 18.9, "mean_absolute_difference_in_changes_between_members_as_percent_of_their_mean_size": 27.8}, "rev-vdW-DF2 against r²SCAN+rVV10": {"on_each_member's_sign": {"agree": 2, "disagree": 0}, "on_each_pair's_order": {"agree": 1, "disagree": 0}, "mean_difference": 0.045, "mean_absolute_difference_as_percent_of_the_mean_size": 10.0, "mean_absolute_difference_in_changes_between_members_as_percent_of_their_mean_size": 5.6}, "ωB97M-V against r²SCAN+rVV10": {"on_each_member's_sign": {"agree": 2, "disagree": 0}, "on_each_pair's_order": {"agree": 1, "disagree": 0}, "mean_difference": 0.105, "mean_absolute_difference_as_percent_of_the_mean_size": 23.3, "mean_absolute_difference_in_changes_between_members_as_percent_of_their_mean_size": 61.1}, "CCSD(T) on a cluster against r²SCAN+rVV10": {"on_each_member's_sign": {"agree": 2, "disagree": 0}, "on_each_pair's_order": {"agree": 1, "disagree": 0}, "mean_difference": 0.14, "mean_absolute_difference_as_percent_of_the_mean_size": 31.1, "mean_absolute_difference_in_changes_between_members_as_percent_of_their_mean_size": 66.7}, "RPBE against r²SCAN+rVV10": {"on_each_member's_sign": {"agree": 1, "disagree": 1}, "on_each_pair's_order": {"agree": 1, "disagree": 0}, "mean_difference": 0.43, "mean_absolute_difference_as_percent_of_the_mean_size": 95.6, "mean_absolute_difference_in_changes_between_members_as_percent_of_their_mean_size": 55.6}}}, {"quantity": "the reaction energy, in eV", "methods_and_checks": ["Plane-wave PAW DFT on slabs in the DFT code, with no zero-point terms. A learned potential proposed the structures, r²SCAN+rVV10 converged them, and any other method is a single point on those. This sort of step hasn't been checked against measurements. Where 17 of our saddles' energies from the gas were set against experiments, mostly for small molecules on silicon and metals, r²SCAN+rVV10 was off by 0.38 eV on average (70% of their mean size), and too low in 16. On the same structures the error was 0.30 eV (55%) in rev-vdW-DF2, 0.28 eV (51%) in RPBE. RPBE has no dispersion term, so can put a state that dispersion binds, as it does a large adsorbed molecule, far too high. The methods' agreement is therefore also counted without it. A value “on a cluster” is a hybrid's on the slab, corrected to the named method on a cluster that is cut from it, and so isn't independent of that hybrid's."], "members": [{"member": "SiCl₂(g) + CH₃* → CH₂(SiHCl₂)*", "r²SCAN+rVV10": -1.64, "CCSD(T) on a cluster": -1.56, "HSE06-D3(BJ)": -1.73, "rev-vdW-DF2": -1.31, "RPBE": -0.73, "ωB97M-V": -1.49}, {"member": "SiH₂(g) + CH₃* → CH₂(SiH₃)*", "note": "Its own record lists a doubt.", "r²SCAN+rVV10": -2.45, "CCSD(T) on a cluster": -2.25, "HSE06-D3(BJ)": -2.48, "rev-vdW-DF2": -2.22, "RPBE": -1.81, "ωB97M-V": -2.24}], "agreement": {"margin": 0.03, "all methods but CCSD(T) on a cluster and RPBE": {"on_each_member's_sign": {"agree": 2, "disagree": 0}, "on_each_pair's_order": {"agree": 1, "disagree": 0}}, "all methods": {"on_each_member's_sign": {"agree": 2, "disagree": 0}, "on_each_pair's_order": {"agree": 1, "disagree": 0}}, "HSE06-D3(BJ) against r²SCAN+rVV10": {"on_each_member's_sign": {"agree": 2, "disagree": 0}, "on_each_pair's_order": {"agree": 1, "disagree": 0}, "mean_difference": -0.06, "mean_absolute_difference_as_percent_of_the_mean_size": 2.9, "mean_absolute_difference_in_changes_between_members_as_percent_of_their_mean_size": 7.4}, "rev-vdW-DF2 against r²SCAN+rVV10": {"on_each_member's_sign": {"agree": 2, "disagree": 0}, "on_each_pair's_order": {"agree": 1, "disagree": 0}, "mean_difference": 0.28, "mean_absolute_difference_as_percent_of_the_mean_size": 13.7, "mean_absolute_difference_in_changes_between_members_as_percent_of_their_mean_size": 12.3}, "ωB97M-V against r²SCAN+rVV10": {"on_each_member's_sign": {"agree": 2, "disagree": 0}, "on_each_pair's_order": {"agree": 1, "disagree": 0}, "mean_difference": 0.18, "mean_absolute_difference_as_percent_of_the_mean_size": 8.8, "mean_absolute_difference_in_changes_between_members_as_percent_of_their_mean_size": 7.4}, "CCSD(T) on a cluster against r²SCAN+rVV10": {"on_each_member's_sign": {"agree": 2, "disagree": 0}, "on_each_pair's_order": {"agree": 1, "disagree": 0}, "mean_difference": 0.14, "mean_absolute_difference_as_percent_of_the_mean_size": 6.8, "mean_absolute_difference_in_changes_between_members_as_percent_of_their_mean_size": 14.8}, "RPBE against r²SCAN+rVV10": {"on_each_member's_sign": {"agree": 2, "disagree": 0}, "on_each_pair's_order": {"agree": 1, "disagree": 0}, "mean_difference": 0.775, "mean_absolute_difference_as_percent_of_the_mean_size": 37.9, "mean_absolute_difference_in_changes_between_members_as_percent_of_their_mean_size": 33.3}}}]}